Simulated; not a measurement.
{"formula": "CsLuMo2O8", "space_group": "P-3m1", "property": "band gap", "method": {"name": "HSE06, without phonons or spin–orbit coupling, but for the values that name the coupling", "program": "dft"}, "notes": ["The change that spin–orbit coupling makes to the gap is from HSE06 made self-consistent with it."], "caution": "The crystal's structure or ground state is in some doubt; see the notes after the results.", "structure": {"cell": {"a": 5.954, "c": 8.151}, "sites": [["Cs", "1a", 0, 0, 0], ["Lu", "1b", 0, 0, 0.5], ["Mo", "2d", "1/3", "2/3", 0.2686], ["O", "2d", "1/3", "2/3", 0.0574], ["O", "6i", 0.1696, 0.8304, 0.3379]], "relaxed_in": "r²SCAN", "starting_structure": "a calculated one from the Materials Project"}, "values": {"band_gap_eV": 5.58, "gap_type": "direct", "valence_top_at": "Γ", "conduction_bottom_at": "Γ", "least_direct_gap_eV": 5.58, "band_gap_with_spin_orbit_eV": 5.55, "least_direct_gap_with_spin_orbit_eV": 5.55}, "ground_state": {"method": "r²SCAN", "program": "dft", "energy_above_hull_meV_per_atom": 8, "band_gap_eV": 4.48, "magnetic_order": "none"}, "notes_on_the_results": {"notes": ["The valence bands are as high at M, to within 0.01 eV.", "The remaining notes are on the crystal's structure and ground state.", "The crystal lies 8 meV per atom above another structure of this formula, one built by analogy with a form of CsTmMo₂O₈, in space group P2/c."], "on_the_method": {"known_error": "In our tests on 35 oxides of early transition metals to which it gave over 4 eV, HSE06's gap was always wider than the measured one, mostly an edge of absorption, by 1.0 eV on average."}}, "run_times": {"this_property": ["HSE06 single point with band energies (12 atoms, 36 k-points, bands at 3 k-points): 16 s on 16 vCPUs (AMD EPYC).", "r²SCAN+SOC single point with band energies (12 atoms, 36 k-points, with a search for the band edges over many further k-points): 7 s on 16 vCPUs (AMD EPYC).", "HSE06+SOC single point (12 atoms, 36 k-points): 1.9 min on 16 vCPUs (Intel Xeon).", "Together these used 36 vCPU-minutes."]}}